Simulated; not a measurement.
{"formula": "Ca(H2PO4)2·H2O", "space_group": "P-1", "property": "quasiparticle band gap", "method": {"name": "G₀W₀ from r²SCAN, without phonons or spin–orbit coupling", "program": "dft", "known_error": "In our tests on 11 crystals to which it gave over 7 eV, G₀W₀ from r²SCAN missed the measured band gap by 0.45 eV on average and by up to 0.9, and was too wide in all five oxides and too narrow in three of four fluorides."}, "notes": ["Excitons absorb light below this gap: by some tens of meV in a covalent semiconductor, by up to several tenths of an eV in an oxide, and by 1 to 4 eV where molecular ions or separate groups, such as NO₂⁻ or VO₄³⁻, hold them.", "The DFT code gives the quasiparticle levels, and our own scripts extrapolate them in plane waves and k-points and interpolate them onto a denser mesh of k-points.", "Coordinates of k are in the reciprocal axes of the conventional cell."], "caution": "Some of these results are doubtful; see the notes after them.", "values": {"band_gap_eV": 9.34, "gap_type": "indirect, but nearly direct", "valence_top_at": "zone-boundary point k = (0, 0.5, 0)", "conduction_bottom_at": "Γ", "least_direct_gap_eV": 9.39, "least_direct_gap_at": "Γ", "numerical_error_eV": 0.1, "quasiparticle_weight_at_valence_top": 0.82, "quasiparticle_weight_at_conduction_bottom": 0.88, "gap_between_the_same_states_in_r²SCAN_eV": 6.33, "gap_between_the_same_states_with_bare_exchange_eV": 15.8}, "structure": {"cell": {"a": 5.582, "b": 6.139, "c": 11.851, "alpha": 93.12, "beta": 96.38, "gamma": 114.05}, "sites": [["Ca", "2i", 0.0388, 0.2746, 0.1035], ["H", "2i", 0.0462, 0.2147, 0.4922], ["H", "2i", 0.0494, 0.639, 0.3079], ["H", "2i", 0.1611, 0.618, 0.6948], ["H", "2i", 0.3105, 0.4338, 0.7927], ["H", "2i", 0.3416, 0.7928, 0.522], ["H", "2i", 0.4363, 0.0452, 0.1954], ["P", "2i", 0.2708, 0.1136, 0.3738], ["P", "2i", 0.4692, 0.2226, 0.902], ["O", "2i", 0.0698, 0.5015, 0.7458], ["O", "2i", 0.1504, 0.2763, 0.4288], ["O", "2i", 0.1735, 0.8716, 0.4216], ["O", "2i", 0.2143, 0.0984, 0.2456], ["O", "2i", 0.2384, 0.1593, 0.9671], ["O", "2i", 0.253, 0.6718, 0.0348], ["O", "2i", 0.4061, 0.9779, 0.8281], ["O", "2i", 0.4178, 0.7538, 0.594], ["O", "2i", 0.4787, 0.4153, 0.817]], "relaxed_in": "r²SCAN+rVV10", "starting_structure": "a measured one from the Crystallography Open Database"}, "ground_state": {"method": "r²SCAN+rVV10", "program": "dft", "energy_above_hull_meV_per_atom": 0, "band_gap_eV": 6.2, "magnetic_order": "none"}, "notes_on_the_results": {"notes": ["G₀W₀ starts from r²SCAN without rVV10, whose gap on this structure is 6.33 eV.", "Other k-points, in another valley or along a flat band, lie so near an edge in energy that whether the gap is direct is too close to tell. Taken at face value, the valence band is 0.03 eV lower at the zone-boundary point k = (0, 0.5, −0.5) than at the zone-boundary point k = (0, 0.5, 0).", "On 18 k-points, with the screening and the empty bands cut off at 100 eV, G₀W₀'s gap is an unconverged 8.68 eV. Extrapolating the mesh, from 6 and 18 points, changes that by −0.02 eV. Extrapolating the basis, by runs with harder PAW files and cutoffs of up to 260 eV on a coarser mesh, and by a remainder that is fitted to higher cutoffs in small cells, changes it by +0.67 eV. An edge lies between the mesh's points, where the correction is interpolated. The numerical error is about ±0.10 eV, mostly from the basis.", "Leaving out phonons usually makes so wide a gap wider than the real one, but G₀W₀ itself can fall short here, and the two errors then partly cancel: against measured gaps with the phonons' narrowing removed, G₀W₀ from r²SCAN was 0.3 eV too narrow in MgO and 0.9 in LiF."]}, "run_times": {"this_property": ["G₀W₀@r²SCAN quasiparticle energies with their ground state, 3 runs (36 atoms): from 33 s (6 k-points, 912 bands, 100 eV screening cutoff) to 88 s (4 k-points, 975 bands, 105 eV screening cutoff) on 4 vCPUs (Intel Xeon), summing to 3.0 min.", "G₀W₀@r²SCAN quasiparticle energies with their ground state, 2 runs (36 atoms): 43 s (18 k-points, 912 bands, 100 eV screening cutoff) and 91 s (4 k-points, 1,843 bands, 165 eV screening cutoff) on 16 vCPUs (Intel Xeon).", "G₀W₀@r²SCAN quasiparticle energies with their ground state (36 atoms, 4 k-points, 3,567 bands, 260 eV screening cutoff): 1.8 min on 60 vCPUs (Intel Xeon).", "r²SCAN+rVV10 single point with band energies (36 atoms, 30 k-points, bands at 10 k-points): 9 s on 16 vCPUs (Intel Xeon).", "Together these used 2.6 vCPU-hours."]}}